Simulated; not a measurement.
{"formula": "AcCrO4Br", "space_group": "C2/m", "property": "elastic stiffness", "method": {"name": "r²SCAN, from the stresses under small strains with the atoms relaxed, at 0 K", "program": "dft", "known_error": "In our tests of r²SCAN on semiconductors and insulators without moments, the bulk modulus was typically 6% from the measured one (167 crystals), and the shear modulus 4%, mostly too high (57)."}, "notes": ["The values leave out spin–orbit coupling.", "The remaining notes are on the crystal's structure and ground state.", "The gap in r²SCAN is typically 20 to 30% too narrow, by our tests."], "caution": "Some of these results are doubtful; see the notes after them.", "structure": {"cell": {"a": 10.743, "b": 7.556, "c": 7.072, "beta": 103.22}, "sites": [["Cr", "4i", 0.135, 0, 0.256], ["Ac", "4i", 0.2637, 0, 0.8557], ["Br", "4i", 0.471, 0, 0.2458], ["O", "4i", 0.0178, 0, 0.7632], ["O", "4i", 0.2076, 0, 0.4838], ["O", "8j", 0.1776, 0.1724, 0.1383]], "relaxed_in": "r²SCAN", "starting_structure": "a calculated one from the Alexandria database"}, "values": {"bulk_modulus_GPa": null, "shear_modulus_GPa": null, "young_modulus_GPa": null, "poisson_ratio": null, "elastically_stable": null, "elastic_constants_GPa": null, "density_g_per_cm3": 5.03}, "ground_state": {"method": "r²SCAN", "program": "dft", "energy_above_hull_meV_per_atom": 0, "magnetic_order": "none"}, "notes_on_the_results": {"notes": ["A strain of about 1% moves atoms by up to 0.16 Å, too far for the stresses to be taken as linear in it, so there are no reliable elastic constants. The crystal is very soft along that motion, or unstable. Atoms of the site Br move furthest, one of them roughly along b, under the strain ε₅ = −1.5%, ε₆ = +1.5% (x along a and y in the plane of a and b).", "A linear fit to the stresses all the same gives, in GPa, C₁₁ = 103, C₁₂ = 19.1, C₁₃ = 33.3, C₂₂ = 108, C₂₃ = 22.5, C₃₃ = 116, C₄₄ = −0.1, C₅₅ = 15.5, C₆₆ = −19.0, C₁₅ = 5.9, C₂₅ = 1.3, C₃₅ = 0.0, C₄₆ = 9.3 (atoms relaxed under strains of about 1%, x along a and y in the plane of a and b). By those the crystal would be mechanically unstable, but such a fit can't show that it is. These numbers may be far off, and don't count as results."]}, "run_times": {"this_property": ["r²SCAN relaxation in a fixed cell for the elastic constants, 8 runs (14 atoms, 72 k-points): from 24 s (7 steps) to 92 s (10 steps) on 16 vCPUs, summing to 6.7 min."]}}